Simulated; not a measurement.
{"material": "amorphous Nb₇₈La₂₂ oxide", "nominal_atomic_percent": {"La": 6.71, "Nb": 23.78, "O": 69.51}, "how_its_cells_were_made": "The learned potential PET-MAD-S 1.6 cooled 6 melts of about 98 atoms (starting temperature 3300 to 3900 K) at 72 to 86 K/ps, with its pressure corrected to DFT's, to 45% of their starting temperature, and then to 300 K in a few ps. VASP, in r²SCAN+rVV10 without spin, then relaxed each glass's atoms and volume at 0 K. Springs kept the hot anions from pairing. So fast a quench leaves more disorder than a real glass has, and the composition may really crystallise or unmix.", "cell": "Number 4 of 6. One cell's values scatter about the glass's.", "atoms_in_the_cell": {"La": 6, "Nb": 24, "O": 69}, "structure": {"method": "A learned potential's quench, last relaxed in r²SCAN+rVV10 by our DFT code.", "cubic_cell_side_angstrom": 11.132, "positions_angstrom": {"La": [[6.36, 11.12, 8.58], [1.23, 6.08, 8.25], [4.11, 8.31, 6.36], [3.56, 1.7, 4.24], [7.16, 6.11, 3.98], [3.22, 1.23, 0.35]], "Nb": [[9.05, 3.29, 2.31], [4.77, 8.69, 2.89], [6.45, 10.68, 5.0], [10.11, 6.97, 2.09], [9.34, 10.66, 2.57], [1.38, 4.12, 2.85], [4.19, 4.6, 10.09], [8.0, 8.18, 7.29], [7.4, 2.68, 5.64], [6.88, 4.71, 7.98], [3.6, 2.77, 7.6], [11.04, 0.43, 9.95], [1.68, 9.45, 2.99], [6.07, 6.71, 0.33], [9.85, 3.63, 9.69], [9.21, 8.29, 10.12], [0.72, 1.99, 7.23], [3.53, 5.2, 4.88], [9.65, 0.24, 6.08], [3.38, 8.74, 9.64], [10.46, 8.11, 5.27], [2.21, 6.74, 1.13], [5.77, 3.4, 2.03], [6.53, 0.41, 1.34]], "O": [[2.28, 2.8, 2.02], [5.29, 10.04, 1.79], [7.8, 9.21, 9.02], [4.98, 6.4, 4.91], [1.93, 7.37, 10.57], [2.57, 11.03, 2.7], [10.42, 9.76, 10.15], [6.14, 8.83, 4.2], [4.71, 3.91, 3.47], [9.46, 7.33, 8.59], [7.61, 7.61, 0.04], [0.84, 0.9, 0.26], [4.62, 1.31, 7.99], [9.01, 5.49, 2.43], [1.75, 3.62, 7.54], [0.18, 1.06, 5.6], [5.73, 0.51, 10.81], [4.2, 3.66, 5.99], [8.39, 4.71, 9.1], [2.7, 6.17, 6.17], [10.74, 6.77, 3.99], [3.37, 5.83, 9.04], [3.75, 5.66, 0.57], [5.15, 4.0, 8.33], [6.01, 1.66, 4.9], [9.1, 2.09, 5.33], [2.64, 5.73, 3.18], [3.19, 3.05, 9.6], [4.83, 7.89, 10.73], [7.55, 3.61, 3.61], [0.79, 9.28, 4.65], [2.78, 10.25, 10.4], [5.01, 1.46, 2.24], [2.44, 8.27, 8.08], [10.24, 0.52, 7.81], [6.62, 9.31, 6.6], [3.1, 8.38, 1.75], [1.34, 1.1, 8.79], [7.31, 2.22, 1.46], [4.73, 9.39, 8.49], [4.66, 10.73, 5.28], [10.72, 3.59, 3.16], [5.6, 7.15, 2.23], [9.5, 1.39, 2.53], [9.06, 8.41, 2.5], [7.28, 2.78, 7.57], [9.43, 10.22, 4.47], [3.29, 8.75, 4.16], [6.54, 5.05, 1.51], [0.78, 5.49, 1.48], [11.1, 10.3, 2.27], [8.54, 7.39, 5.56], [4.78, 3.28, 0.44], [6.03, 5.42, 10.05], [0.13, 7.29, 6.59], [9.37, 3.66, 0.55], [0.17, 4.63, 9.92], [10.4, 3.14, 7.88], [7.25, 11.07, 3.31], [8.19, 10.62, 0.96], [2.54, 1.57, 6.45], [6.86, 6.65, 7.63], [9.51, 9.4, 6.75], [9.67, 1.68, 10.07], [7.18, 4.64, 6.01], [7.63, 0.43, 6.37], [0.79, 7.93, 2.04], [10.15, 7.15, 0.15], [2.04, 3.71, 4.56]]}}, "density": {"method": "The volume that VASP's r²SCAN+rVV10 gave after the learned potential's quench.", "known_error": "It was 4% from the measured density (root mean square) in 45 oxide glasses and dense films.", "g_per_cm3": 5.02}, "thermal_conductivity": {"method": "Calculated by the harmonic theory of Allen and Feldman, in r²SCAN+rVV10 without spin, by our plane-wave PAW DFT code. That relaxed the cell's atoms again at its volume, to 0.003 eV/Å, and found its force constants by perturbation theory, at 500 eV and Γ. They were interpolated to 4×4×4 wavevectors, with the long-ranged forces of the Born charges. A mode's diffusivity sums its couplings to the others by the heat flux, and we gave that sum's delta function a Gaussian's standard deviation of 1.1 meV, which is four spacings of the lower half of the modes. The modes have Bose–Einstein statistics, and the structure is frozen at every temperature. Anharmonicity, the long free paths of sound waves, any electrons' heat and a film's interfaces are left out.", "known_error": "It usually reads low, and it failed its check on films. For about 55 bulk oxide glasses at room temperature, it gave a median 0.8 of the measured value, and 0.65 to 1.1 for eight in ten. About a quarter of those were measured as diffusivities, which we multiplied by our own heat capacities. For 19 oxide and nitride films the median was 0.8 too, but that range was 0.5 to 1.6, and it predicted the changes between one laboratory's films no better than assuming none. In–Zn and In–Ga–Zn oxides read 0.45 to 0.75, and no oxide of Hf or Zr could be checked. Other temperatures are nearly unchecked, and the cold values can be much lower still, as Si₃N₄'s was at 100 K.", "at_300_k_w_per_m_k": 0.763, "along_x_y_and_z_at_300_k_w_per_m_k": [0.771, 0.772, 0.745], "by_temperature_w_per_m_k": {"100 K": 0.389, "150 K": 0.533, "200 K": 0.635, "250 K": 0.709, "300 K": 0.763, "400 K": 0.832, "500 K": 0.872, "600 K": 0.896}}, "dielectric_response": {"method": "Perturbation theory in r²SCAN+rVV10 by our DFT code, on a shifted 2×2×2 mesh, with the ions' part from the harmonic modes at Γ. One soft mode can dominate that part in a cell.", "known_error": "These weren't themselves checked against measurements. In 356 oxide cells both constants were a median 2% above those of a method in VASP, whose static constant erred by about 25% against measured oxides. That one was 1.6 to 1.8 times too high for five of nine films with much La or Zr, and only 0.4 to 0.6 of the four highest measured constants, those of Nb₂O₅, SrTa₂O₆, LaLuO₃ and a bismuth borate.", "electronic_dielectric_constant": 4.65, "static_dielectric_constant": 29.6, "mean_born_charges_e": {"La": 4.7, "Nb": 6.04, "O": -2.51}}, "run_times": ["r²SCAN+rVV10 relaxation, perturbation theory with a field and Allen–Feldman sums in our DFT code (99 atoms): 643 s on 16 vCPUs (AMD EPYC)."]}